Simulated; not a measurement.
{"formula": "LaRu4Sb12", "space_group": "Im-3", "property": "relaxed structure and ground state", "method": {"name": "PBE+D3", "program": "dft", "in_general": "The crystal is relaxed with density functional theory in a plane-wave PAW code, using PBE+D3, with spin. That is PBE, a GGA functional, with the D3(BJ) correction for dispersion forces. DFT starts from a learned potential's guess (PET-MAD or PET-OMat) where that lies near the starting structure, and from the starting structure too where the guess goes far. A few collinear magnetic orders are tried wherever a moment survives, and the relaxation keeps the starting symmetry unless such an order lowers it. All this is at 0 K, for perfectly ordered crystals, without zero-point energy, spin–orbit coupling or a Hubbard U."}, "values": {"volume_Å3_per_atom": 23.49, "density_g_per_cm3": 8.33, "formation_energy_eV_per_atom": -0.379, "band_gap_eV": 0.0, "magnetic_order": "none"}, "structure": {"cell": {"a": 9.278}, "sites": [["La", "2a", 0, 0, 0], ["Ru", "8c", 0.25, 0.25, 0.25], ["Sb", "24g", 0, 0.1581, 0.3414]], "relaxed_in": "PBE+D3", "starting_structure": "a calculated one from the Materials Project", "before_relaxation": {"space_group": "Im-3", "cell": {"a": 9.337}, "sites": [["La", "2a", 0, 0, 0], ["Ru", "8c", 0.25, 0.25, 0.25], ["Sb", "24g", 0, 0.1586, 0.3412]]}}, "notes_on_the_results": {"notes": ["Relaxed LaRu₄Sb₁₂: space group Im-3, 17 atoms in the primitive cell, 23.49 Å³ per atom, 8.33 g/cm³", "Neighbours: La has 12 Sb at 3.49 Å [distorted icosahedron]. Ru has 6 Sb at 2.61 Å [octahedron, angles 84 to 96°]. Sb has 2 Ru at 2.61 Å (125° apart), 2 Sb at 2.93 and 2.94 Å and 1 La at 3.49 Å.", "Formation energy: −0.379 eV per atom, from double hcp La (space group P6_3/mmc), hcp Ru (space group P6_3/mmc) and rhombohedral Sb (space group R-3m).", "Magnetism: no moments survive from a start with parallel spins.", "Band gap (PBE+D3): none, so it is a metal. The density of states at the Fermi level, averaged over about 0.1 eV, is 0.49 per eV per atom."]}, "run_times": {"this_calculation": ["PBE+D3 single point, 4 runs (17 atoms): from 10 s (5×5×5 k-mesh, light settings) to 21 s (3×3×3 k-mesh, spin-polarised) on 4 vCPUs (Intel Xeon), summing to 59 s.", "PBE+D3 relaxation (17 atoms, 5×5×5 k-mesh, 5 steps): 17 s on 16 vCPUs (Intel Xeon).", "PBE+D3 single point with band energies (17 atoms, 5×5×5 k-mesh, bands at 35 k-points): 27 s on 4 vCPUs (Intel Xeon).", "s-dftd3, D3 dispersion energies at several volumes (17 atoms): 1 s on 4 vCPUs (AMD EPYC).", "Together these used 10 vCPU-minutes."]}}